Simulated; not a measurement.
{"formula": "Zr2CoCuSn2", "space_group": "P3m1", "property": "magnetic moments under pressure", "method": {"name": "r²SCAN, from cells of slightly less and more volume with the shape and atoms relaxed, at 0 K", "program": "dft", "known_error": "In our tests of r²SCAN on three strongly magnetic metals, the net moment's fall with pressure was within 12% of the measured one in two of them, but three times too small in YFe₂, and in 29 crystals whose d ln m/d ln V was 1 or more, another meta-GGA found no magnetic order in half, and typically differed by a factor of two in the rest."}, "notes": ["The values leave out spin–orbit coupling."], "caution": "The crystal's structure or ground state is in some doubt; see the notes after the results.", "values": {"log_moment_slope_with_log_volume": 8.14, "hydrostatic_bulk_modulus_GPa": 114}, "structure": {"cell": {"a": 4.346, "c": 6.851}, "sites": [["Zr", "1a", 0, 0, 0], ["Zr", "1a", 0, 0, 0.481], ["Co", "1b", "1/3", "2/3", 0.1387], ["Cu", "1c", "2/3", "1/3", 0.6469], ["Sn", "1b", "1/3", "2/3", 0.7521], ["Sn", "1c", "2/3", "1/3", 0.2431]], "relaxed_in": "r²SCAN", "starting_structure": "a calculated one from the Materials Project"}, "ground_state": {"method": "r²SCAN", "program": "dft", "energy_above_hull_meV_per_atom": 0, "magnetic_order": "antiferromagnetic"}, "notes_on_the_results": {"notes": ["With 2% less and more volume (steps of 0.02 in ln V), and the shape and atoms relaxed, in the same magnetic order, the pressure changes by +2.38 and −2.18 GPa, which is a bulk modulus of 114 GPa. Each 1% of volume changes a by 0.28% and c by 0.44%.", "The integral of the spin density's size, which is 0.18 μB per atom, changes by −17.90% when squeezed and by +14.65% when stretched, so d ln m/d ln V is 8.14.", "The remaining notes are on the crystal's structure and ground state.", "Only some starts reach its moments, and DFT often gives such a metal moments that the real one lacks, so this one's may not be real."]}, "run_times": {"this_property": ["r²SCAN relaxation in a fixed cell, 7 runs (12 atoms, 400 k-points, spin-polarised): from 2.2 min (3 steps) to 5.9 min (4 steps) on 16 vCPUs, summing to 22 min."]}}